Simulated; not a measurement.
{"formula": "In3GeO6", "space_group": "Cmc2_1", "property": "Seebeck coefficient against doping and temperature", "of": {"carriers": "electrons"}, "method": {"name": "Boltzmann equation at a constant relaxation time, on r²SCAN's bands with spin–orbit coupling", "program": "The DFT code and BoltzTraP2 26.3.1", "known_error": "In our tests on six undoped semimetals at 300 K, it had the wrong sign in four, and missed the measured coefficients by 9 to 177 μV/K. In later tests with the DFT code on ScAs and WSi₂, whose bands overlap by over 1 eV, it had the right signs, and missed their small coefficients by up to 7 μV/K. Our only test on a doped crystal whose bands overlap by over 0.1 eV in r²SCAN was Cu₃SbSe₄, which is really a semiconductor, and there it missed measured coefficients by up to 340 μV/K."}, "notes": ["Each mass is that of one parabolic band with as many electrons and the same conductivity or Seebeck coefficient. Those are of the electrons alone, and count the undoped crystal's own among them.", "The values without an axis are for grains of all orientations side by side.", "While one sign of carrier conducts, the coefficient depends on how the relaxation time changes with energy, and not on its length. The second set of values has scattering in proportion to the density of states, which in doped crystals missed measurements by more, nearly always falling short, and sometimes had the wrong sign. Among undoped semimetals it had the measured sign in CoSi, NbP, NbAs, TaAs and ScAs, but on r²SCAN's bands not in Fe₂VAl.", "Doping only moves the Fermi level in the static crystal's bands, which is crude at 10²¹ per cm³. Phonon drag and polarons are left out, and whether the crystal can be so doped or so heated isn't calculated."], "caution": "Some of these results are doubtful; see the notes after them.", "structure": {"cell": {"a": 8.679, "b": 10.659, "c": 5.596}, "sites": [["In", "4a", 0, 0.0873, 0], ["In", "8b", 0.2068, 0.3834, 0.0292], ["Ge", "4a", 0, 0.3335, 0.5355], ["O", "4a", 0, 0.2775, 0.8451], ["O", "4a", 0, 0.4984, 0.5668], ["O", "8b", 0.163, 0.0093, 0.2584], ["O", "8b", 0.1644, 0.2794, 0.3796]], "relaxed_in": "r²SCAN", "starting_structure": "a calculated one from the Alexandria database"}, "values": {"net_doping_per_cm3": [1e+18, 1e+19, 1e+20, 1e+21], "seebeck_coefficient_microvolt_per_K": {"300 K": [0, 0, 0, 1], "600 K": [-1, -1, -1, 1], "900 K": [-2, -2, -2, 2]}, "seebeck_coefficient_with_scattering_by_density_of_states_microvolt_per_K": {"300 K": [5, 5, 5, 7], "600 K": [10, 10, 10, 14], "900 K": [16, 16, 17, 22]}, "seebeck_coefficient_by_axis_microvolt_per_K": {"a": {"300 K": [0, 0, 1, 3], "600 K": [0, 1, 1, 6], "900 K": [1, 1, 2, 9]}, "b": {"300 K": [1, 1, 2, 1], "600 K": [1, 1, 1, 1], "900 K": [0, 0, 0, 0]}, "c": {"300 K": [-2, -2, -2, -1], "600 K": [-4, -4, -4, -2], "900 K": [-5, -5, -5, -1]}}, "conductivity_over_relaxation_time_1e18_per_ohm_m_s": {"300 K": [190, 190, 190, 190], "600 K": [190, 190, 190, 190], "900 K": [190, 190, 190, 190]}, "conductivity_over_relaxation_time_by_axis_1e18_per_ohm_m_s": {"a": {"300 K": [160, 160, 160, 150], "600 K": [160, 160, 160, 150], "900 K": [150, 150, 150, 150]}, "b": {"300 K": [170, 170, 170, 170], "600 K": [170, 170, 170, 170], "900 K": [170, 170, 170, 170]}, "c": {"300 K": [240, 240, 240, 250], "600 K": [240, 240, 240, 250], "900 K": [240, 240, 240, 250]}}, "undoped_seebeck_coefficient_microvolt_per_K": {"300 K": 0, "600 K": -1, "900 K": -2}, "undoped_seebeck_coefficient_with_scattering_by_density_of_states_microvolt_per_K": {"300 K": 5, "600 K": 10, "900 K": 16}, "undoped_seebeck_coefficient_by_axis_microvolt_per_K": {"a": {"300 K": 0, "600 K": 0, "900 K": 1}, "b": {"300 K": 1, "600 K": 1, "900 K": 0}, "c": {"300 K": -2, "600 K": -4, "900 K": -5}}, "undoped_conductivity_over_relaxation_time_1e18_per_ohm_m_s": {"300 K": 190, "600 K": 190, "900 K": 190}, "undoped_conductivity_over_relaxation_time_by_axis_1e18_per_ohm_m_s": {"a": {"300 K": 160, "600 K": 160, "900 K": 150}, "b": {"300 K": 170, "600 K": 170, "900 K": 170}, "c": {"300 K": 240, "600 K": 240, "900 K": 240}}, "undoped_carriers_of_each_sign_per_cm3": {"300 K": 1.3e+21, "600 K": 1.4e+21, "900 K": 1.4e+21}, "fermi_level_above_the_conduction_band_bottom_eV": {"300 K": [0.75, 0.75, 0.76, 0.87], "600 K": [0.74, 0.75, 0.76, 0.87], "900 K": [0.74, 0.74, 0.75, 0.87]}, "conductivity_mass_in_electron_masses": {"300 K": [0.35, 0.35, 0.35, 0.44], "600 K": [0.35, 0.36, 0.36, 0.45], "900 K": [0.37, 0.37, 0.38, 0.46]}, "seebeck_mass_in_electron_masses": {"300 K": [0.38, 0.38, 0.38, 0.38], "600 K": [0.42, 0.42, 0.41, 0.39], "900 K": [0.43, 0.43, 0.43, 0.38]}, "highest_power_factor_over_relaxation_time_1e10_W_per_m_K2_s": {"300 K": 0.0031, "600 K": 0.034, "900 K": 0.082}, "doping_at_that_power_factor_per_cm3": {"300 K": 1e+17, "600 K": 1e+17, "900 K": 1e+17}, "seebeck_coefficient_at_that_power_factor_microvolt_per_K": {"300 K": 0, "600 K": -1, "900 K": -2}, "overlap_of_these_bands_eV": 1.46}, "ground_state": {"method": "r²SCAN", "program": "dft", "energy_above_hull_meV_per_atom": 131, "magnetic_order": "none"}, "notes_on_the_results": {"notes": ["The undoped crystal's own electrons and holes change the coefficient by 10 μV/K or more up to 10²¹ per cm³ at 300 K, up to 10²¹ at 600 K and up to 10²¹ at 900 K, and the second set's often at heavier doping and lower temperature too. Those values, of which some even have their sign reversed, hang on the overlap, and on giving electrons and holes the same relaxation time. r²SCAN can close a real gap. HSE06 gives these bands no gap.", "The bands have an overlap of 1.46 eV, against an overlap of 1.46 eV without spin–orbit coupling. A narrow gap or an overlap can change much with the method, and these results with it.", "Within 0.3 eV of their bottom, the conduction bands have minima at the zone-boundary point k = (0.5, 0.5, 0) (2 valleys). Here k is in the reciprocal axes of the conventional cell. Valleys with a barrier of under 15 meV between them count as one.", "BoltzTraP2 interpolated the bands from 746 k-points that symmetry leaves distinct, and misses further points in and around the overlap by about 5 meV.", "If the real crystal has a gap, even HSE06 may leave it too narrow or closed, since the structure was relaxed without one, which can move the bonds that set it.", "The undoped values hang on the overlap, and the coefficient above all on the assumption that electrons and holes have the same relaxation time. At 600 and 900 K the two sets disagree even in its sign, so the bands alone don't settle it.", "The highest power factor is sought among the dopings of 10¹⁷ to 10²¹ per cm³ that give the coefficient the carriers' own sign, and leave the Fermi level within 0.5 eV of the overlap. At 300, 600 and 900 K it is still rising at one of those limits. At 300, 600 and 900 K its coefficient is under 100 μV/K in size, so the carriers' own conduction of heat would leave a poor thermoelectric."]}, "run_times": {"this_property": ["r²SCAN+SOC single point with band energies, 7 runs (20 atoms, 200 k-points): from 53 s (bands at 39 k-points) to 2.1 min (bands at 129 k-points) on 16 vCPUs (AMD EPYC), summing to 12 min.", "BoltzTraP2, band interpolation and Boltzmann transport (20 atoms, 12 bands, 746 irreducible k-points): 23 s on 4 vCPUs (AMD EPYC).", "BoltzTraP2, band interpolation and search for valleys (20 atoms, 12 bands, 746 irreducible k-points): 19 s on 4 vCPUs (AMD EPYC).", "Together these used 3.2 vCPU-hours."]}}